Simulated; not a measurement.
{"material": "amorphous Zr₇₁Ta₁₉Cu₁₀", "nominal_atomic_percent": {"Cu": 10.0, "Ta": 19.0, "Zr": 71.0}, "how_its_cells_were_made": "The learned potential PET-MAD-S 1.6 cooled 6 melts of about 100 atoms (starting temperature 2100 to 2400 K) at 16 to 50 K/ps, with its pressure corrected to DFT's, to 45% of their starting temperature, and then to 300 K in a few ps. VASP, in r²SCAN at one k-point, without spin, then relaxed each glass's atoms and volume at 0 K. So fast a quench leaves more disorder than a real glass has, and the composition may really crystallise or unmix.", "cell": "Number 6 of 6. One cell's values scatter about the glass's.", "atoms_in_the_cell": {"Cu": 10, "Ta": 20, "Zr": 73}, "structure": {"method": "A learned potential's quench, relaxed in r²SCAN by VASP.", "cubic_cell_side_angstrom": 12.977, "positions_angstrom": {"Cu": [[8.27, 3.83, 5.12], [6.62, 5.62, 3.99], [1.03, 0.64, 6.63], [7.8, 10.51, 12.55], [4.27, 9.84, 0.76], [6.55, 1.33, 2.62], [0.25, 9.18, 5.04], [10.8, 5.5, 2.79], [2.33, 2.37, 8.02], [2.13, 10.5, 6.11]], "Ta": [[2.59, 5.4, 1.31], [2.95, 2.47, 5.37], [12.71, 11.01, 9.94], [2.28, 5.11, 6.59], [9.54, 8.22, 12.97], [8.16, 2.12, 8.92], [1.53, 2.71, 10.54], [2.18, 10.2, 8.78], [10.8, 8.8, 6.07], [1.4, 0.08, 1.52], [8.37, 2.87, 12.38], [4.38, 11.71, 9.76], [7.47, 0.32, 10.86], [1.78, 12.93, 9.56], [3.0, 7.23, 8.7], [2.89, 0.87, 12.42], [5.07, 0.69, 4.89], [8.72, 9.27, 4.29], [3.62, 3.56, 12.22], [7.63, 12.04, 3.64]], "Zr": [[0.78, 4.18, 3.44], [2.35, 12.64, 4.4], [7.69, 4.82, 7.55], [1.46, 5.56, 11.45], [8.26, 0.09, 0.73], [0.84, 2.99, 0.46], [11.56, 12.48, 1.18], [11.92, 3.87, 11.05], [10.18, 5.16, 0.19], [4.98, 9.4, 7.77], [11.02, 2.53, 1.3], [5.47, 11.8, 12.37], [6.27, 3.91, 10.46], [4.82, 7.32, 2.26], [9.61, 10.44, 1.77], [9.21, 6.4, 5.1], [9.54, 0.99, 3.29], [10.65, 6.49, 7.96], [0.68, 10.46, 2.73], [5.5, 4.56, 1.4], [9.22, 4.69, 10.11], [10.77, 3.45, 4.37], [0.41, 5.15, 8.75], [8.22, 7.1, 2.27], [9.72, 12.48, 8.83], [7.25, 10.37, 9.82], [2.93, 7.96, 5.92], [4.3, 6.35, 11.93], [8.08, 8.21, 7.35], [2.21, 8.31, 0.62], [6.15, 8.04, 4.97], [10.54, 9.45, 8.98], [5.93, 6.91, 9.43], [10.08, 11.1, 11.59], [8.29, 3.73, 2.24], [11.03, 11.31, 4.28], [5.85, 3.19, 4.26], [11.43, 7.07, 10.96], [4.53, 1.51, 10.07], [12.61, 11.38, 7.05], [6.42, 8.36, 12.74], [11.0, 0.81, 6.2], [1.08, 8.46, 10.75], [6.52, 9.95, 2.26], [8.7, 11.12, 6.39], [12.93, 0.47, 11.74], [12.35, 1.33, 8.86], [5.58, 10.97, 5.29], [3.57, 12.78, 7.2], [7.97, 1.3, 5.94], [12.27, 9.54, 0.1], [12.82, 1.2, 3.65], [10.21, 1.38, 11.21], [8.53, 7.68, 10.39], [1.51, 7.35, 3.33], [6.54, 12.64, 7.98], [4.4, 12.4, 2.06], [11.26, 8.12, 3.11], [0.16, 3.12, 6.31], [5.77, 1.81, 0.06], [5.35, 2.63, 7.27], [3.62, 5.13, 4.02], [10.36, 3.4, 7.52], [0.28, 8.29, 7.79], [3.64, 4.51, 9.27], [7.49, 5.76, 12.6], [12.77, 6.2, 0.94], [12.56, 6.17, 5.56], [3.43, 9.76, 3.49], [3.33, 2.34, 2.37], [4.13, 9.14, 10.84], [2.02, 11.08, 12.1], [5.02, 5.78, 6.66]]}}, "density": {"method": "The volume that VASP's r²SCAN gave after the learned potential's quench.", "known_error": "Against 31 measured amorphous metals it was 3% high on average, and its root-mean-square error in a change was 9%.", "g_per_cm3": 8.29}, "resistivity": {"method": "Calculated by the Kubo–Greenwood formula, in r²SCAN without spin, by our plane-wave PAW DFT code, at 500 eV on a shifted 3×3×3 mesh. The formula's delta function is broadened to a half-width of 0.1 eV at 1/e of its height. The conductivity is averaged over the axes. The structure is VASP's relaxed one, with no thermal motion, so the temperature enters only by the Fermi function. Spin–orbit coupling, localisation beyond the cell, and a real sample's impurities, voids and surfaces are left out.", "known_error": "It narrowly missed our bar on 93 measured amorphous metals with under 40% of Mn, Fe and Co. It was about 10% low on average, and the root-mean-square error of the logarithm was 26% (32% among films), against 53% for one constant. By a split made afterwards, the 71 that are based on transition metals give 21% against 28%, with 83% of clearly different pairs in the right order, where our bar is 85%. All ten that measure over 300 µΩ cm came out at 0.4 to 0.7 of that. Only one of the 93 held nitrogen, and none was a boride or phosphide of an early transition metal.", "cautions": ["Some of these results are doubtful; see the notes after them."], "at_300_k_microohm_cm": 139.0, "at_other_broadenings_microohm_cm": {"0.05 eV": 147.0, "0.2 eV": 135.0, "0.4 eV": 135.0}, "notes_on_the_results": {"cautions": ["In this cell, Bragg reflections are stronger than in most of our glasses, and such partial order can lower the resistivity.", "Among the checked alloys that were calculated at 100 to 200 µΩ cm, one constant did as well as this method (22%), so a small difference from another such alloy may not be real."]}}, "density_of_states": {"method": "Our sums over the same levels, in r²SCAN without spin, by our plane-wave PAW DFT code, each broadened by exp(−x²/s²) with s = 0.15 eV, and counting both spins.", "known_error": "It wasn't checked against measurements. A measured Sommerfeld coefficient is larger than the bare one, by the electrons' coupling to vibrations and spins.", "at_the_fermi_level_per_ev_and_atom": 1.1}, "run_times": ["r²SCAN ground state and Kubo–Greenwood sums in our DFT code (103 atoms): 504 s on 16 vCPUs (AMD EPYC)."]}